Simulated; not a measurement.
{"formula": "NaMg2TiF8", "space_group": "Cmmm", "property": "effective masses", "method": {"name": "r²SCAN+U without spin–orbit coupling or phonons, as the bare bands' conductivity masses, averaged over each edge's carriers at 300 K", "program": "The DFT code and BoltzTraP2 26.3.1"}, "notes": ["A carrier's mass is the harmonic mean over directions.", "The distance to the next band is the least at one k-point, among the states within 0.1 eV of the edge.", "A density-of-states mass is that of one band with both spins which would hold as many carriers.", "The moments are held in their order, which a real crystal may have lost at 300 K. Another order, even of nearly the same energy, can halve or double a heavy mass.", "Values are capped at 50 mₑ. A heavier mass is only rough, and the interpolation's noise can make it far too light.", "These masses can depend strongly on the U, and with the same U two codes differed by a quarter in one of our tests. Real carriers in such a crystal may hop as small polarons, which are left out.", "The remaining notes are on the crystal's structure and ground state.", "In our tests on five chlorides and bromides, the gap in r²SCAN with a U was up to 1.5 eV too narrow. We have tested no fluoride, whose gap may be several eV too narrow.", "r²SCAN+U can choose the wrong magnetic order, or give one to a crystal that really has none.", "A U can give moments to a compound with one d electron that really has none, as it does the metal SrVO₃, and VO₂, whose ions really pair."], "caution": "Some of these results are doubtful; see the notes after them.", "values": {"electron_mass_mₑ": 35, "electron_masses_by_direction_mₑ": {"along b": 28, "along a": 29, "along c": "over 50"}, "electron_density_of_states_mass_mₑ": 12, "effective_density_of_conduction_states_at_300_K_per_cm3": 9.9e+20, "conduction_bottom_at": "Γ", "distance_to_the_next_conduction_band_of_its_spin_eV": 0.0, "distance_to_the_conduction_bottom_of_the_other_spin_eV": 0.68, "hole_mass_mₑ": 26, "hole_masses_by_direction_mₑ": {"along b": 14, "along a": 22, "along c": "over 50"}, "hole_density_of_states_mass_mₑ": 11, "effective_density_of_valence_states_at_300_K_per_cm3": 9.4e+20, "valence_top_at": "Γ", "distance_to_the_next_valence_band_of_its_spin_eV": "over 3", "distance_to_the_valence_top_of_the_other_spin_eV": "over 3"}, "structure": {"cell": {"a": 6.743, "b": 6.769, "c": 6.258}, "sites": [["Na", "2a", 0, 0, 0], ["Mg", "4l", 0, 0.5, 0.2441], ["Ti", "2d", 0, 0, 0.5], ["F", "4i", 0, 0.318, 0], ["F", "4j", 0, 0.3031, 0.5], ["F", "8o", 0.2075, 0, 0.2816]], "relaxed_in": "r²SCAN+U (U = 1.4 eV on Ti)", "starting_structure": "a calculated one from the Alexandria database"}, "ground_state": {"method": "r²SCAN+U", "program": "dft", "energy_above_hull_meV_per_atom": 34, "magnetic_order": "ferromagnetic", "kind_of_order_is_decided_in_this_method": false}, "notes_on_the_results": {"notes": ["Electrons, whose edge lies at Γ: 27.6 mₑ along b, 29.4 along a and 61 along c, with a harmonic mean of 34.6. Their density-of-states mass, that of one band with both spins which would hold as many carriers as all their valleys do, is 11.6 mₑ. At the edge's own wavevector, the next band of its spin lies 0.08 eV higher. Among the states within 0.1 eV of the edge, that vertical distance falls to zero. The other spin's edge lies about 0.68 eV higher.", "Holes, whose edge lies at Γ: 14.4 mₑ along b, 22.2 along a and 2000 along c, with a harmonic mean of 26.1. Their density-of-states mass, that of one band with both spins which would hold as many carriers as all their valleys do, is 11.2 mₑ. At the edge's own wavevector, the next band of its spin lies 3.79 eV lower. Among the states within 0.1 eV of the edge, that vertical distance falls to about 3.73 eV. The other spin's edge lies about 3.79 eV lower.", "The remaining notes are on the crystal's structure and ground state.", "The magnetic order is undecided, since the lowest states are too close to rank with confidence.", "The gap depends on the order: in r²SCAN+U and on the same k-points, another state, with opposed spins and no net moment, has a gap that is 0.12 eV wider."], "on_the_method": {"known_error": "We have no test on magnets or on bands as narrow as its electrons' and holes', whose masses depend strongly on the functional and the U, and whose real carriers often hop as small polarons."}}, "run_times": {"this_property": ["r²SCAN+U single point with band energies, 4 runs (12 atoms, 256 k-points, spin-polarised): from 11 s (bands at 75 k-points) to 27 s (bands at 320 k-points) on 16 vCPUs, summing to 64 s.", "BoltzTraP2, band interpolation and Boltzmann transport (12 atoms, 3 bands, 79 irreducible k-points): 4 s on 4 vCPUs (Intel Xeon).", "Together these used 17 vCPU-minutes."]}}